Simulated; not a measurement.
{"formula": "MoO2Br2", "space_group": "Pmm2", "property": "electric field gradients and quadrupole couplings", "method": {"name": "r²SCAN+rVV10", "program": "dft", "known_error": "In our tests on 74 crystals, 83 quadrupole couplings of various elements lay typically 10% from the measured ones, and within 25% four times in five, though small ones can be far off."}, "notes": ["The gradients are for atoms at rest. Vzz is the tensor's principal value of largest size. A coupling is the size of eQVzz/h, for the isotope's tabulated quadrupole moment Q (Stone, IAEA, INDC(NDS)-0833, 2021). A site's number counts its element's sites in the structure's order."], "caution": "Some of these results are doubtful; see the notes after them.", "structure": {"cell": {"a": 3.708, "b": 8.442, "c": 3.98}, "sites": [["Mo", "1a", 0, 0, 0], ["O", "1a", 0, 0, 0.4276], ["O", "1c", 0.5, 0, 0.9271], ["Br", "2g", 0, 0.2884, 0.9016]], "relaxed_in": "r²SCAN+rVV10", "starting_structure": "a calculated one from the Alexandria database"}, "values": {"sites": {"Mo": {"Vzz_1e21_V_per_m2": -16.1, "asymmetry": 0.29, "isotope": "95Mo", "quadrupole_coupling_size_MHz": 8.57, "highest_NQR_line_MHz": 2.53}, "O1": {"Vzz_1e21_V_per_m2": 2.53, "asymmetry": 0.91, "isotope": "17O", "quadrupole_coupling_size_MHz": 1.56, "highest_NQR_line_MHz": 0.419}, "O2": {"Vzz_1e21_V_per_m2": -5.04, "asymmetry": 0.23, "isotope": "17O", "quadrupole_coupling_size_MHz": 3.12, "highest_NQR_line_MHz": 0.926}, "Br": {"Vzz_1e21_V_per_m2": 25.4, "asymmetry": 0.4, "Vzz_axis": "along b (towards a neighbouring Mo)", "isotope": "79Br", "quadrupole_coupling_size_MHz": 190, "highest_NQR_line_MHz": 97.4}}}, "ground_state": {"method": "r²SCAN+rVV10", "program": "dft", "energy_above_hull_meV_per_atom": 33, "magnetic_order": "none"}, "notes_on_the_results": {"notes": ["By Löwdin's projections, Br's p orbital along the axis of Vzz holds 1.59 electrons, and the two across it 1.81 each on average. These counts move charge from anions to cations, so they compare only between sites with like neighbours, and to about 0.03 electron. In our tests such counts followed large changes of a gradient, but not always those of about 10%.", "Where the asymmetry is near 1, Vzz's sign and axis say little.", "The remaining notes are on the crystal's structure and ground state.", "The crystal lies 33 meV per atom above another structure of this formula, one from the Materials Project in space group Cc.", "At its size, the gap in r²SCAN+rVV10 is typically 20 to 40% too narrow, by our tests, and can be under half the real one."]}, "run_times": {"this_property": ["r²SCAN+rVV10 single point with electric field gradients (5 atoms, 294 k-points): 22 s on 4 vCPUs (Intel Xeon).", "r²SCAN+rVV10 single point (5 atoms, 294 k-points): 21 s on 4 vCPUs (Intel Xeon).", "Together these used 2.9 vCPU-minutes."]}}